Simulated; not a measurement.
{"formula": "Ni5VO4(BO3)2", "space_group": "Pmc2_1", "property": "orbital make-up of the electronic states", "method": {"name": "r²SCAN+U (U = 2.4 eV on Ni and 1 eV on V), with Löwdin's projections of the states", "program": "our DFT code", "known_error": "In our tests on eleven compounds of Cr to Ni, VASP's U, which acts on other orbitals than our DFT code's, gave the d states 1 to 9 points more of the valence edge, in one made the lowest empty state another band's, and moved the d states' centre up by up to 0.4 eV and the anion's p down by up to 0.6 in the five where those were compared, while another choice of orbitals often changes a share by 10 to 60% of itself."}, "notes": ["Our DFT code projects the states on free atoms' orbitals, made orthogonal by Löwdin's method, and our own script averages over energy, so counts and shares are approximate.", "A shell's centre is the mean energy of the middle 80% of its filled states, over all its element's atoms, and its marks are the means around their 10% and 90% points. Its count includes its share of the bonds, so a formally empty shell has one too.", "What a shell has below the lowest energy that is counted, as in the 2s bands of N, O and F, is left out, so its count can be short.", "Energies are from the Fermi level, and states are counted down to −12 eV. A shell may have gaps between its marks, so its centre is a mean and needn't be a level. Weight in a distant band can pull a mark far out, and the centre too.", "The U lowers the filled states of the shell that it acts on and raises the empty ones, so these figures depend on its size.", "Densities of states are of both spins, and are converged to about 5%, except beside narrow peaks and in dips. Those at the Fermi level are averaged over about 0.1 eV, so beside a steep edge they take in its tail.", "The rest of the states lies in shells that aren't named, such as most elements' outer s, or in no orbital, as between the atoms. Most metals' empty p shells aren't projected on, so their neighbours' counts and shares take in part of that weight.", "The remaining notes are on the crystal's structure and ground state.", "r²SCAN+U can choose the wrong magnetic order, or give one to a crystal that really has none."], "caution": "The crystal's structure or ground state is in some doubt; see the notes after the results.", "structure": {"cell": {"a": 2.981, "b": 9.166, "c": 12.245}, "sites": [["Ni", "2a", 0, 0.2432, 0], ["Ni", "2a", 0, 0.2452, 0.2778], ["Ni", "2a", 0, 0.2457, 0.5641], ["Ni", "2b", 0.5, 0.0099, 0.1663], ["Ni", "2b", 0.5, 0.2431, 0.7792], ["V", "2b", 0.5, 0.4913, 0.3948], ["B", "2b", 0.5, 0.0276, 0.42], ["B", "2b", 0.5, 0.4783, 0.1412], ["O", "2a", 0, 0.1346, 0.7031], ["O", "2a", 0, 0.143, 0.1369], ["O", "2a", 0, 0.3656, 0.424], ["O", "2a", 0, 0.3714, 0.8594], ["O", "2b", 0.5, 0.1038, 0.323], ["O", "2b", 0.5, 0.1026, 0.517], ["O", "2b", 0.5, 0.1237, 0.921], ["O", "2b", 0.5, 0.3726, 0.6399], ["O", "2b", 0.5, 0.4034, 0.043], ["O", "2b", 0.5, 0.402, 0.2391]], "relaxed_in": "r²SCAN+U (U = 2.4 eV on Ni and 1 eV on V)", "starting_structure": "a calculated one from the Materials Project"}, "values": {"filled_shells": {"Ni 3d": {"electrons_per_atom": 8.2, "centre_eV": -3.27, "lower_mark_eV": -6.0, "upper_mark_eV": -1.5}, "V 3d": {"electrons_per_atom": 3.0, "centre_eV": -3.26, "lower_mark_eV": -6.7, "upper_mark_eV": -0.3}, "B 2p": {"electrons_per_atom": 1.0, "centre_eV": -6.19, "lower_mark_eV": -7.6, "upper_mark_eV": -3.2}, "O 2p": {"electrons_per_atom": 5.1, "centre_eV": -4.39, "lower_mark_eV": -7.5, "upper_mark_eV": -1.5}}, "states_at_the_fermi_level_per_eV_per_atom": 0.16, "mean_states_per_eV_per_atom_in_ranges_from_the_fermi_level": {"−1.5 to 0 eV": 0.37, "−0.3 to 0 eV": 0.22, "0 to 0.3 eV": 0.099, "0 to 1.5 eV": 0.074}, "shares_at_the_fermi_level_percent": {"O 2p": 48, "Ni 3d": 26, "V 3d": 21, "the rest": 4}, "states_at_the_fermi_level_per_eV_per_atom_of_its_element": {"Ni 3d": 0.15, "V 3d": 0.61, "B 2p": 0.006, "O 2p": 0.14}}, "ground_state": {"method": "r²SCAN+U", "program": "our DFT code", "energy_above_hull_meV_per_atom": 24, "magnetic_order": "antiferromagnetic", "kind_of_order_is_decided_in_this_method": false}, "notes_on_the_results": {"notes": ["Within 1.5 eV of the Fermi level the density of states, per eV and atom and averaged over about 0.1 eV, is highest (0.72) at the lower end of that range. Within 1.5 eV of the Fermi level it is lowest (0.000) at the upper end of that range.", "The remaining notes are on the crystal's structure and ground state.", "The magnetic order is undecided, since the lowest states are too close to rank with confidence.", "The electrons with a U may settle in several states, and this is the lowest that a search found in this cell.", "The crystal comes out as a metal with its U, which suits insulators: a U favours moments, and an order of charges or orbitals that would open a gap can be missed."]}, "run_times": {"this_property": ["Our DFT code, r²SCAN+U single point with density of states (72 atoms, 108 k-points, 528-point k-mesh for the density of states, spin-polarised): 57 min on 16 vCPUs (AMD EPYC)."]}}